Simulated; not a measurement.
{"material": "amorphous Al₅₆Si₄₄ oxide", "family": "silicate glasses and oxynitrides", "design": {"base": "Si", "second": "Al", "second_percent": 56, "third": null, "third_percent": 0, "fourth": null, "fourth_percent": 0, "nitrogen": 0}, "nominal_atomic_percent": {"Al": 20.59, "O": 63.24, "Si": 16.18}, "method": "One cell of this glass, which learned potentials quenched from the melt and DFT then relaxed. One cell's values scatter about the glass's. Springs kept the hot anions from pairing. So fast a quench leaves more disorder than a real glass has, and the composition may really crystallise or unmix. VASP then calculated the cells in r²SCAN+rVV10 at one k-point, without spin. A cell counts as relaxed if no force is over 0.15 eV/Å. A learned potential proposes how the ions follow a strain or a field, and directions in which it slides are pinned. That can leave one cell's modulus a fifth too high. The moduli are Voigt's averages, an upper bound. Neighbours are counted within 1.32 times the cation's usual distance to its three nearest anions, and their means are over the cations. The mean bond length averages each kind of bond's median. The formation energy is from the elements' crystals and molecules, whose runs had their own cutoff and k-meshes, with no correction. The electrons' responses are plain r²SCAN's. The spectrum is of independent electrons on a finer mesh, with the empty bands raised by HSE06's shift. Tauc's line is fitted where α is 30,000 to 200,000 per cm, and no gap is given where it ends well below the cells' lowest transitions. The index is at 633 nm, from ε∞ in a finite field, with that spectrum's dispersion.", "check_against_measurements": {"summary": "Against measurements on dense films and bulk glasses of oxides and oxynitrides, this method's mean error, and its root-mean-square error in a change, were: density 1% low and 5% (45 cases); Young's modulus 18% low and 21% (29 cases); index 1% high and 3% (34 cases); dielectric constant κ 3% low and 37% (76 cases); Tauc gap 13% low and 23% (31 cases, and 1 with no value). Over amorphous materials of all sorts, they were 1% high and 2% for 50 bond lengths, and 1% high and 13% for 53 coordination numbers. No formation energy or thermal conductivity was compared.", "properties": {"density": {"bar": "met", "least_change_taken_as_resolved": "12%"}, "Young's modulus": {"bar": "missed, with an error in a change of 21% (23% among films), against a bar of 11% and 64% for predicting no change", "least_change_taken_as_resolved": "26%"}, "refractive index": {"bar": "missed, with an error in a change of 4.1% among films, against a bar of 3.5% and 19% for predicting no change", "least_change_taken_as_resolved": "7%"}, "dielectric constant κ": {"bar": "missed, with an error in a change of 37% (45% among films), against a bar of 15% and 90% for predicting no change", "least_change_taken_as_resolved": "57%"}, "Tauc gap": {"bar": "missed, with an error in a change of 23%, against a bar of 9% and 39% for predicting no change", "least_change_taken_as_resolved": "26%"}, "mean bond length": {"bar": "missed, with an error in a change of 2.7% among films, against a bar of 2% and 22% for predicting no change", "least_change_taken_as_resolved": "4%"}, "mean coordination number": {"bar": "missed, with an error in a change of 13% (15% among films), against a bar of 10% and 69% for predicting no change", "least_change_taken_as_resolved": "17%"}}}, "atoms_in_the_cell": {"Al": 20, "O": 62, "Si": 16}, "density_g_per_cm3": 2.393, "youngs_modulus_gpa": 75.194, "mean_coordination": 4.111, "mean_bond_length_angstrom": 1.712, "formation_energy_ev_per_atom": -3.036, "bulk_modulus_gpa": 53.561, "shear_modulus_gpa": 29.697, "failures": [], "structure_from_the_learned_potential": {"cubic_cell_side_angstrom": 11.13, "positions_angstrom": {"Al": [[10.626, 5.934, 6.121], [5.337, 2.532, 1.538], [1.659, 9.608, 2.58], [2.955, 6.746, 1.817], [9.318, 4.469, 8.765], [5.674, 4.204, 10.066], [7.52, 10.596, 7.319], [11.037, 2.967, 5.126], [6.282, 10.814, 1.514], [4.713, 7.17, 10.239], [10.198, 9.211, 2.851], [5.171, 5.15, 1.399], [8.752, 1.071, 4.419], [0.619, 6.042, 8.855], [8.355, 4.749, 5.909], [3.538, 5.99, 8.21], [3.366, 9.684, 0.304], [3.621, 9.899, 6.544], [3.786, 5.976, 4.258], [0.782, 10.739, 0.11]], "O": [[3.94, 5.397, 2.641], [11.047, 0.915, 10.596], [5.156, 6.947, 4.592], [0.587, 8.881, 3.792], [7.006, 9.883, 0.238], [3.638, 2.343, 5.196], [7.862, 1.117, 7.763], [0.712, 7.002, 5.689], [3.535, 2.874, 7.778], [10.61, 5.273, 7.759], [6.537, 10.111, 3.079], [2.495, 10.972, 3.211], [8.271, 5.186, 2.702], [5.877, 2.473, 6.714], [6.636, 7.103, 6.804], [4.667, 9.056, 10.362], [6.105, 3.892, 2.44], [8.219, 3.774, 7.389], [4.737, 3.701, 0.324], [2.682, 8.571, 1.56], [5.172, 9.144, 6.208], [8.486, 9.101, 7.136], [2.38, 0.153, 0.681], [10.064, 4.444, 5.316], [7.093, 4.439, 4.846], [7.587, 11.063, 5.389], [4.494, 10.613, 1.412], [1.767, 9.448, 10.359], [9.085, 10.437, 3.553], [1.173, 2.601, 9.047], [8.144, 2.457, 3.521], [1.855, 5.783, 0.894], [3.086, 7.295, 9.399], [9.538, 7.634, 2.782], [0.148, 9.947, 1.587], [6.501, 1.349, 1.267], [6.598, 5.29, 0.087], [3.015, 4.84, 5.289], [10.15, 1.545, 5.235], [7.734, 8.409, 4.777], [4.13, 0.413, 6.794], [2.439, 7.075, 3.697], [8.936, 6.503, 6.132], [4.489, 6.714, 0.752], [8.29, 5.753, 9.291], [3.866, 1.967, 2.26], [2.078, 4.988, 8.312], [3.988, 6.835, 6.836], [4.853, 5.56, 9.268], [11.034, 5.548, 10.306], [9.801, 3.079, 9.637], [0.776, 7.719, 8.524], [6.567, 7.62, 10.05], [1.34, 3.178, 6.424], [2.523, 9.071, 5.438], [10.571, 5.403, 1.741], [8.595, 6.855, 0.596], [6.532, 3.034, 9.194], [1.243, 3.149, 4.0], [6.542, 10.032, 8.685], [2.777, 9.558, 8.019], [0.574, 3.378, 0.373]], "Si": [[2.003, 3.347, 7.937], [7.611, 6.392, 10.563], [7.601, 9.896, 4.202], [0.502, 5.009, 0.589], [5.23, 7.543, 6.074], [7.11, 2.518, 7.794], [7.458, 3.923, 3.366], [9.241, 6.271, 1.988], [2.438, 3.392, 5.027], [3.324, 0.52, 2.031], [6.312, 9.331, 10.068], [1.589, 7.983, 4.785], [4.341, 1.959, 6.62], [7.98, 7.849, 6.294], [2.053, 8.57, 8.983], [0.029, 2.479, 10.243]]}}, "structure_relaxed_by_dft": {"cubic_cell_side_angstrom": 11.119, "positions_angstrom": {"Al": [[10.614, 5.915, 6.11], [5.334, 2.524, 1.534], [1.662, 9.589, 2.574], [2.97, 6.746, 1.82], [9.301, 4.458, 8.739], [5.664, 4.197, 10.055], [7.533, 10.586, 7.308], [11.024, 2.954, 5.117], [6.281, 10.8, 1.505], [4.706, 7.165, 10.228], [10.191, 9.21, 2.855], [5.171, 5.142, 1.399], [8.745, 1.061, 4.422], [0.611, 6.044, 8.842], [8.337, 4.745, 5.895], [3.533, 5.983, 8.203], [3.362, 9.676, 0.297], [3.621, 9.895, 6.537], [3.787, 5.976, 4.258], [0.772, 10.725, 0.111]], "O": [[3.949, 5.393, 2.646], [11.033, 0.916, 10.591], [5.169, 6.93, 4.595], [0.584, 8.87, 3.79], [7.005, 9.867, 0.233], [3.64, 2.355, 5.181], [7.865, 1.118, 7.75], [0.712, 6.978, 5.675], [3.528, 2.881, 7.762], [10.596, 5.261, 7.752], [6.524, 10.089, 3.067], [2.51, 10.938, 3.226], [8.261, 5.187, 2.707], [5.876, 2.477, 6.7], [6.631, 7.105, 6.82], [4.661, 9.046, 10.346], [6.102, 3.883, 2.43], [8.205, 3.771, 7.374], [4.733, 3.695, 0.326], [2.681, 8.556, 1.548], [5.171, 9.145, 6.188], [8.5, 9.095, 7.133], [2.364, 0.143, 0.704], [10.045, 4.427, 5.31], [7.063, 4.446, 4.842], [7.576, 11.047, 5.39], [4.493, 10.604, 1.401], [1.763, 9.444, 10.349], [9.072, 10.434, 3.554], [1.169, 2.61, 9.045], [8.129, 2.451, 3.538], [1.869, 5.771, 0.912], [3.079, 7.287, 9.392], [9.518, 7.639, 2.788], [0.145, 9.926, 1.587], [6.498, 1.344, 1.261], [6.59, 5.281, 0.084], [3.003, 4.846, 5.286], [10.146, 1.525, 5.239], [7.723, 8.395, 4.781], [4.119, 0.42, 6.782], [2.451, 7.081, 3.692], [8.928, 6.49, 6.125], [4.493, 6.705, 0.751], [8.288, 5.746, 9.276], [3.867, 1.964, 2.266], [2.065, 4.994, 8.29], [3.984, 6.842, 6.837], [4.845, 5.553, 9.26], [11.043, 5.561, 10.304], [9.782, 3.086, 9.632], [0.773, 7.72, 8.502], [6.56, 7.61, 10.038], [1.331, 3.177, 6.412], [2.514, 9.064, 5.448], [10.565, 5.409, 1.749], [8.587, 6.849, 0.597], [6.522, 3.029, 9.185], [1.236, 3.146, 3.985], [6.536, 10.017, 8.659], [2.796, 9.555, 8.02], [0.568, 3.378, 0.386]], "Si": [[1.991, 3.351, 7.926], [7.608, 6.384, 10.55], [7.583, 9.879, 4.198], [0.51, 5.011, 0.597], [5.231, 7.541, 6.072], [7.106, 2.516, 7.784], [7.446, 3.921, 3.366], [9.231, 6.273, 1.995], [2.43, 3.396, 5.013], [3.324, 0.514, 2.042], [6.307, 9.32, 10.048], [1.586, 7.976, 4.786], [4.338, 1.965, 6.606], [7.98, 7.839, 6.299], [2.051, 8.568, 8.971], [0.02, 2.482, 10.241]]}}, "run_times": ["melt and quench on the learned potential PET-MAD-S 1.6 (with VASP's single points, to correct its pressure), 5 runs (98 atoms): 3,526 to 5,509 s each on 4 vCPUs (AMD EPYC, Intel Xeon).", "r²SCAN+rVV10 relaxation in VASP, 6 runs (98 to 103 atoms): 179 to 412 s each on 16 vCPUs (AMD EPYC, Intel Xeon).", "r²SCAN response to a field in VASP, 4 runs (98 to 103 atoms): 482 to 956 s each on 16 vCPUs (AMD EPYC, Intel Xeon).", "r²SCAN+rVV10 force constants in VASP, 4 runs (98 to 103 atoms): 470 to 578 s each on 16 vCPUs (AMD EPYC).", "r²SCAN+rVV10 elastic constants in VASP, 6 runs (98 to 103 atoms): 525 to 834 s each on 16 vCPUs (AMD EPYC).", "HSE06 levels in VASP, 4 runs (98 to 103 atoms): 80 to 139 s each on 16 vCPUs (AMD EPYC, Intel Xeon).", "r²SCAN optical spectrum in VASP, 4 runs (98 to 103 atoms): 331 to 676 s each on 16 vCPUs (AMD EPYC, Intel Xeon).", "melt and quench on the learned potential PET-MAD-S 1.6 (103 atoms): 5,330 s on 4 vCPUs (AMD EPYC)."]}